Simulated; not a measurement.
{"formula": "TaP4S5Cl5", "space_group": "P-1", "property": "electric field gradients and quadrupole couplings", "method": {"name": "r²SCAN+rVV10", "program": "dft", "known_error": "In our tests on 74 crystals, 83 quadrupole couplings of various elements lay typically 10% from the measured ones, and within 25% four times in five, though small ones can be far off."}, "notes": ["The gradients are for atoms at rest. Vzz is the tensor's principal value of largest size. A coupling is the size of eQVzz/h, for the isotope's tabulated quadrupole moment Q (Stone, IAEA, INDC(NDS)-0833, 2021). A site's number counts its element's sites in the structure's order.", "Spin–orbit coupling is left out, which can move the gradients at and beside Ta. In our tests it moved some heavy elements' by next to nothing, and Bi's in Bi₂Se₃ by over half.", "The remaining notes are on the crystal's structure and ground state.", "In a crystal of molecules, the gap in r²SCAN+rVV10 was typically 35 to 45% narrower than by G₀W₀ in our tests."], "caution": "Some of these results are doubtful; see the notes after them.", "structure": {"cell": {"a": 6.439, "b": 10.071, "c": 12.703, "alpha": 97.32, "beta": 103.46, "gamma": 107.7}, "sites": [["Ta", "2i", 0.1161, 0.2389, 0.3505], ["P", "2i", 0.2527, 0.1837, 0.9103], ["P", "2i", 0.3812, 0.6844, -0.0102], ["P", "2i", 0.4257, 0.0806, 0.8088], ["P", "2i", 0.4571, 0.3962, 0.7564], ["S", "2i", 0.1613, 0.3166, 0.8121], ["S", "2i", 0.2936, 0.5294, 0.0864], ["S", "2i", 0.289, 0.8625, 0.054], ["S", "2i", 0.3306, 0.8728, 0.7462], ["S", "2i", 0.4877, 0.1994, 0.6889], ["Cl", "2i", 0.022, 0.2817, 0.5137], ["Cl", "2i", 0.0403, 0.4426, 0.3075], ["Cl", "2i", 0.1124, 0.0133, 0.3717], ["Cl", "2i", 0.1517, 0.1883, 0.1697], ["Cl", "2i", 0.4984, 0.3459, 0.4289]], "relaxed_in": "r²SCAN+rVV10", "starting_structure": "a calculated one from the Materials Project"}, "values": {"sites": {"Ta": {"Vzz_1e21_V_per_m2": 16.6, "asymmetry": 0.18, "isotope": "181Ta", "quadrupole_coupling_size_MHz": 1272, "highest_NQR_line_MHz": 272}, "P1": {"Vzz_1e21_V_per_m2": -11.2, "asymmetry": 0.07}, "P2": {"Vzz_1e21_V_per_m2": -11.7, "asymmetry": 0.29}, "P3": {"Vzz_1e21_V_per_m2": -3.77, "asymmetry": 0.34}, "P4": {"Vzz_1e21_V_per_m2": -12.4, "asymmetry": 0.09}, "S1": {"Vzz_1e21_V_per_m2": -19.2, "asymmetry": 0.83, "isotope": "33S", "quadrupole_coupling_size_MHz": 32.2, "highest_NQR_line_MHz": 17.9}, "S2": {"Vzz_1e21_V_per_m2": -18.4, "asymmetry": 0.75, "isotope": "33S", "quadrupole_coupling_size_MHz": 30.9, "highest_NQR_line_MHz": 16.9}, "S3": {"Vzz_1e21_V_per_m2": -19.4, "asymmetry": 0.59, "isotope": "33S", "quadrupole_coupling_size_MHz": 32.5, "highest_NQR_line_MHz": 17.2}, "S4": {"Vzz_1e21_V_per_m2": 19.0, "asymmetry": 0.45, "isotope": "33S", "quadrupole_coupling_size_MHz": 31.9, "highest_NQR_line_MHz": 16.5}, "S5": {"Vzz_1e21_V_per_m2": -20.4, "asymmetry": 0.6, "isotope": "33S", "quadrupole_coupling_size_MHz": 34.2, "highest_NQR_line_MHz": 18.1}, "Cl1": {"Vzz_1e21_V_per_m2": 7.81, "asymmetry": 0.43, "Vzz_axis": "towards a neighbouring Ta", "isotope": "35Cl", "quadrupole_coupling_size_MHz": 15.4, "highest_NQR_line_MHz": 7.95}, "Cl2": {"Vzz_1e21_V_per_m2": 8.57, "asymmetry": 0.65, "Vzz_axis": "at 12° to its shortest bond (to Ta)", "isotope": "35Cl", "quadrupole_coupling_size_MHz": 16.9, "highest_NQR_line_MHz": 9.05}, "Cl3": {"Vzz_1e21_V_per_m2": 7.52, "asymmetry": 0.28, "Vzz_axis": "at 14° to its shortest bond (to Ta)", "isotope": "35Cl", "quadrupole_coupling_size_MHz": 14.9, "highest_NQR_line_MHz": 7.53}, "Cl4": {"Vzz_1e21_V_per_m2": 8.48, "asymmetry": 0.29, "Vzz_axis": "towards a neighbouring Ta", "isotope": "35Cl", "quadrupole_coupling_size_MHz": 16.8, "highest_NQR_line_MHz": 8.49}, "Cl5": {"Vzz_1e21_V_per_m2": 7.42, "asymmetry": 0.11, "Vzz_axis": "towards a neighbouring Ta", "isotope": "35Cl", "quadrupole_coupling_size_MHz": 14.6, "highest_NQR_line_MHz": 7.34}}}, "ground_state": {"method": "r²SCAN+rVV10", "program": "dft", "energy_above_hull_meV_per_atom": 0, "magnetic_order": "none"}, "notes_on_the_results": {"notes": ["By Löwdin's projections, Cl1's p orbital along the axis of Vzz holds 1.69 electrons, and the two across it 1.82 each on average; Cl2's p orbital along the axis of Vzz holds 1.69 electrons, and the two across it 1.84 each on average; Cl4's p orbital along the axis of Vzz holds 1.70 electrons, and the two across it 1.85 each on average. These counts move charge from anions to cations, so they compare only between sites with like neighbours, and to about 0.03 electron. In our tests an imbalance of under 0.2 electron followed the gradient poorly.", "Where the asymmetry is near 1, Vzz's sign and axis say little.", "The remaining notes are on the crystal's structure and ground state.", "Learned potentials relaxed some other structures of this formula and put them higher, and DFT didn't calculate them, so one may still be lower."]}, "run_times": {"this_property": ["r²SCAN+rVV10 single point with electric field gradients (30 atoms, 60 k-points): 27 s on 16 vCPUs (AMD EPYC).", "r²SCAN+rVV10 single point (30 atoms, 60 k-points): 39 s on 16 vCPUs (AMD EPYC).", "Together these used 18 vCPU-minutes."]}}